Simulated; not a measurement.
{"formula": "MgMn4Si8O22", "space_group": "P-1", "property": "refractive index and optical absorption", "method": {"name": "r²SCAN+U by independent particles, moved to HSE06's gap, without excitons, local fields, phonons or spin–orbit coupling", "program": "dft", "known_error": "We have no test on magnets, and in our tests on 54 other crystals with direct gaps over 1.2 eV, it missed the refractive index measured below the gap by 3% on average."}, "notes": ["HSE06 can hold up moments and open a false gap in a compound that is really a metal, as many with one d electron or a mixed valence are.", "The onsets share the error of HSE06's gap. In our tests on 44 magnetic insulators of 3d metals, HSE06 missed the measured gap, mostly an edge of absorption, by 0.7 eV on average, and was usually too wide.", "The remaining notes are on the crystal's structure and ground state.", "In our tests on oxides, the gap in r²SCAN with a U missed measured ones by 0.5 eV on average, and was about as often too wide as too narrow.", "r²SCAN+U can choose the wrong magnetic order, or give one to a crystal that really has none."], "caution": "Some of these results are doubtful; see the notes after them.", "structure": {"cell": {"a": 7.275, "b": 7.315, "c": 9.246, "alpha": 90.67, "beta": 108.51, "gamma": 115.88}, "sites": [["Mg", "1a", 0, 0, 0], ["Mn", "2i", 0.2671, 0.8088, 0.2182], ["Mn", "2i", 0.3548, 0.1396, 0.8907], ["Si", "2i", 0.0758, 0.2906, 0.2961], ["Si", "2i", 0.1883, 0.4958, 0.8917], ["Si", "2i", 0.2402, 0.8783, 0.5562], ["Si", "2i", 0.4887, 0.3229, 0.2547], ["O", "2i", 0.0142, 0.2394, 0.4486], ["O", "2i", 0.0095, 0.471, 0.2325], ["O", "2i", 0.0613, 0.2769, 0.934], ["O", "2i", 0.0711, 0.9188, 0.8309], ["O", "2i", 0.2503, 0.94, 0.3955], ["O", "2i", 0.3311, 0.3809, 0.3152], ["O", "2i", 0.3329, 0.6922, 0.034], ["O", "2i", 0.3442, 0.1279, 0.1083], ["O", "2i", 0.3402, 0.7156, 0.6068], ["O", "2i", 0.3607, 0.4826, 0.8155], ["O", "2i", 0.3877, 0.0766, 0.7031]], "relaxed_in": "r²SCAN+U (U = 1.7 eV on Mn)", "starting_structure": "a calculated one from the Materials Project"}, "values": {"refractive_index_at_long_wavelengths": 1.85, "electronic_permittivity": 3.44, "refractive_index_at_589_nm": 1.2, "refractive_index_at_589_nm_by_polarisation": {"at 32° from a": 0.25, "at 45° from b": 1.66, "at 51° from b": 1.71}, "birefringence_at_long_wavelengths": 0.428, "birefringence_at_589_nm": 1.458, "abbe_number": null, "onset_of_direct_absorption_at_1_per_μm_eV": 1.59, "onset_above_band_gap_eV": 0.08, "onset_of_direct_absorption_at_10_per_μm_eV": 1.63, "direct_absorption_at_589_nm_per_μm": 0, "efficiency_of_an_ideal_solar_cell_0.5_μm_thick_by_direct_absorption_percent": 13.4}, "ground_state": {"method": "r²SCAN+U", "program": "dft", "energy_above_hull_meV_per_atom": 78, "magnetic_order": "antiferromagnetic"}, "notes_on_the_results": {"notes": ["Every transition is moved up by 1.02 eV, which makes the least direct gap 1.53 eV, as in HSE06. That is also its band gap, to within 0.02 eV.", "The transition across r²SCAN+U's least direct gap is forbidden or nearly so: its Kane energy 2|p|²/m is under 0.01 eV. No transition at that point up to 3.0 eV higher has a mean Kane energy of 1 eV.", "Some polarisation reaches 1 per μm at 1.53 eV, but from 1.88 to 2.69 eV none does, and only at 3.07 eV do they all. The first polarisation lies at 9° from c and the last at 27° from a, 87° apart. In between, the strongest absorption falls back to 0.00 per μm, at 2.06 eV.", "Up to 9 eV, the mean ε₂, smoothed by 0.1 eV, has peaks of 4.8 at 1.8 eV, 0.75 at 3.1 eV, 0.77 at 5.3 eV and 0.93 at 6.7 eV.", "Light of 589 nm lies above the direct gap, so the index there is the real part of a complex one, which we haven't tested and which can change fast with the wavelength. The mean index rises by 0.5966 from 656 to 486 nm, for an Abbe number of 0.4, which doesn't count, since the crystal absorbs at or near those wavelengths.", "The mean indices, the absorption, its onsets and the efficiency are from n and k averaged over the three principal polarisations, whose permittivities are the eigenvalues of the complex tensor. The electronic permittivity is the mean of those eigenvalues in the static limit, and so needn't be the mean index squared. At 589 nm the three polarisations have indices of 0.25, 1.66 and 1.71. Strong transitions at lower photon energies push at least one polarisation's ε₁ near or below zero there. Local fields and those transitions' lifetimes would move and weaken that resonance, so the values at this wavelength are only rough.", "Sunlight (AM1.5G) offers 28.6 mA/cm² above the band gap of 1.51 eV, of which a film 500 nm thick on a mirror, with no reflection at its front, absorbs 12.2. With only the radiative loss of a perfect absorber with that gap, a film's efficiency would be 13.4%. That is as uncertain as the absorption near the edge.", "At photon energies where a polarisation has a negative ε₁ and an ε₂ under 0.05, it reflects light and hardly absorbs it, so its k counts as zero in the absorption, the onsets and the efficiency. That holds for a uniform film, and for these smeared lines, which have no far tails. Lines with tails could absorb much of that light, and so could a film of very fine grains, unless all three ε₁ are negative. Counting that k would raise the efficiency from 13.4 to 18.9%.", "The shift exceeds the gap that it corrects, so the strength of the absorption near the edge is uncertain. Where that absorption is strong, the index is uncertain too, even at long wavelengths. In a magnet one shift for all transitions is crude, and those within an ion's own shell, which colour many such crystals, are missing."]}, "run_times": {"this_property": ["HSE06 single point with band energies (70 atoms, 8 k-points, bands at 4 k-points, spin-polarised): 1.7 min on 32 vCPUs (Intel Xeon).", "r²SCAN+U single point with independent-particle optics (70 atoms, 60 k-points, 461 bands, k·p interpolation between the k-points, spin-polarised): 11 min on 16 vCPUs (Intel Xeon).", "r²SCAN+U single point with independent-particle optics (70 atoms, 60 k-points, 1 k-point for the optics, 126 empty bands, spin-polarised): 5.9 min on 16 vCPUs (Intel Xeon).", "Together these used 5.5 vCPU-hours."]}}